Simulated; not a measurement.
{"subject": "Segregation of S in place of Al to the Σ3 (112)[1-10] symmetric tilt boundary of Al3Sc (L12)", "series": ["Guests in place of Al at the Σ3 (112)[1-10] symmetric tilt boundary of Al3Sc (L12), in which the guest changes", "S in place of Al at the grain boundaries of Al3Sc (L12), in which the boundary changes"], "method": "Plane-wave PAW r²SCAN, at a cutoff of 330 eV, with no spin–orbit coupling, zero-point energy or entropy. The periodic cell has 240 sites and one guest for every 1.64 nm² of the boundary, 13.6 Å from its images. Its size is fixed, and its second boundary, whose atoms are held, is 12.8 Å away. The learned potential PET-MAD proposed forms at the boundary from 87 starts. r²SCAN relaxed 7 of those forms, mostly the likeliest to be lowest. The perfect crystal, in a cell of 108 sites, was searched likewise. Throughout, the perfect crystal included, the guest replaces one Al atom. It may prefer another sort of site, which isn't compared here. A guest beside a vacancy wasn't tried, and a large one may lie lower there. Relaxations ran to 0.015 eV/Å, looser than the program's default, on 2 k-points with a Gaussian smearing of 0.25 eV. Each energy is a single point on 15 k-points, at a smearing of 0.15 eV, with a search for lower electronic states, extrapolated to no smearing. In those the program solves a few k-points and interpolates to the rest, which isn't its default, and the search's trials take a coarser mesh. The other cells' meshes are about as dense. The other methods are such single points on r²SCAN's lowest structures, scaled to their own volume of Al3Sc: PBEsol (300 eV, lengths × 0.9961) and RPBE (300 eV, lengths × 1.0128). Neighbours are an element's atoms up to 1.25 times as far as its nearest. A Bader charge is left out where the program warned that the basins are ill-defined. A segregation energy is a form's energy less that of the guest's lowest form in the perfect crystal, so a negative one means that the boundary binds it. Whether the guest would dissolve or precipitate isn't tested.", "known_errors": "In our tests on 6 cases in conducting compounds, twice the area moved the lowest segregation energy by 0.03 eV on average (3% of the mean size, and at most 0.05 eV), and the change in the work of separation by 0.02 eV on average (2% of the mean size, and at most 0.03 eV). Harder searches on other potentials found a form over 0.05 eV lower, in the bulk or at the boundary, in 1 of 20 random cases, and on the faces in 1 of 20. The wider cells were of NiAl, RuAl and TiN, the searches were in those, ZrN and TaN, and neither had a silicide or an antisite.", "lab_check": "Too few measurements could be compared to pass or fail our segregation energies in conducting compounds. Against the only one, a loosely measured free energy in NiAl, r²SCAN bound the guest too strongly, by 438% of the measured size.", "clean_boundary": {"method": "r²SCAN", "crystal": "L12", "sigma": 3, "disorientation_deg": 60.0, "energy_J_m2": 0.94, "excess_volume_A": 0.29, "roomiest_hole_radius_A": 2.17, "roomiest_hole_radius_in_the_bulk_A": 2.04, "repeat_in_coincidence_cells": 2, "found_by": "A search of 9,263 trials on interatomic potentials, ranked by the learned PET-MAD, varied the grains' slide, the boundary's number of atoms and its repeat, at the crystal's composition. r²SCAN relaxed the lowest candidates, and this is the lowest of those that ended soundly, or the simplest that ties with it. Another form lies within 3% of its energy."}, "in_the_perfect_crystal": [{"form": "in place of Al", "r²SCAN": {"site_without_the_guest": {"neighbours": "4 Sc at a mean 2.89 Å and 8 Al at a mean 2.89 Å", "Voronoi_volume_A3": 17.1}, "guest_off_that_site_A": 0.51, "guest_to_neighbours_A": {"Al": [2.64, 2.64, 2.65, 2.65], "Sc": [2.81, 2.82, 2.82, 2.84]}, "guest_Voronoi_volume_A3": 17.0, "largest_move_of_the_host_A": 0.12, "guest_Bader_charge_e": -1.68}}], "at_the_boundary": [{"form": "in place of Al, 0.4 Å from the plane", "such_places_per_nm2": 2.44, "r²SCAN": {"site_without_the_guest": {"neighbours": "6 Al at a mean 2.80 Å and 4 Sc at a mean 2.84 Å", "Voronoi_volume_A3": 17.3}, "guest_to_neighbours_A": {"Sc": [2.6, 2.62, 2.63, 2.65], "Al": [2.73, 2.82, 3.0, 3.07, 3.15, 3.16]}, "guest_Voronoi_volume_A3": 17.3, "largest_move_of_the_host_A": 0.2, "guest_Bader_charge_e": -1.56, "segregation_energy_eV": -1.53}}, {"form": "in place of Al, 0.3 Å from the plane", "such_places_per_nm2": 2.44, "r²SCAN": {"site_without_the_guest": {"neighbours": "7 Al at a mean 2.82 Å and 3 Sc at a mean 2.80 Å", "Voronoi_volume_A3": 17.1}, "guest_to_neighbours_A": {"Al": [2.53, 2.69, 2.88, 2.97, 3.0, 3.09], "Sc": [2.6, 2.65, 2.72]}, "guest_Voronoi_volume_A3": 17.1, "largest_move_of_the_host_A": 0.21, "guest_Bader_charge_e": -1.6, "segregation_energy_eV": -1.31}}, {"form": "in place of Al, 0.9 Å from the plane", "such_places_per_nm2": 1.22, "r²SCAN": {"site_without_the_guest": {"neighbours": "3 Sc at a mean 2.91 Å and 10 Al at a mean 3.05 Å", "Voronoi_volume_A3": 18.5}, "guest_off_that_site_A": 0.57, "guest_to_neighbours_A": {"Sc": [2.6, 2.65, 2.65], "Al": [2.67, 2.68, 2.93, 2.94, 3.24, 3.25]}, "guest_Voronoi_volume_A3": 18.7, "largest_move_of_the_host_A": 0.23, "guest_Bader_charge_e": -1.48, "segregation_energy_eV": -1.24}}, {"form": "in place of Al, 0.9 Å from the plane", "such_places_per_nm2": 2.44, "r²SCAN": {"site_without_the_guest": {"neighbours": "8 Al at a mean 2.86 Å and 3 Sc at a mean 3.00 Å", "Voronoi_volume_A3": 17.8}, "guest_off_that_site_A": 0.47, "guest_to_neighbours_A": {"Al": [2.53, 2.57, 2.68, 3.11], "Sc": [2.75, 2.78, 2.89]}, "guest_Voronoi_volume_A3": 18.3, "largest_move_of_the_host_A": 0.17, "guest_Bader_charge_e": -1.62, "segregation_energy_eV": -0.99}}, {"form": "in place of Al, 0.9 Å from the plane", "such_places_per_nm2": 2.44, "r²SCAN": {"site_without_the_guest": {"neighbours": "7 Al at a mean 2.87 Å and 4 Sc at a mean 2.96 Å", "Voronoi_volume_A3": 17.9}, "guest_off_that_site_A": 0.38, "guest_to_neighbours_A": {"Sc": [2.6, 2.83, 2.88, 2.89], "Al": [2.65, 2.75, 2.88, 2.91, 3.14]}, "guest_Voronoi_volume_A3": 18.2, "largest_move_of_the_host_A": 0.21, "guest_Bader_charge_e": -1.54, "segregation_energy_eV": -0.77}}, {"form": "in place of Al, 2.3 Å from the plane (the roomiest site)", "such_places_per_nm2": 2.44, "r²SCAN": {"site_without_the_guest": {"neighbours": "7 Al at a mean 2.92 Å and 4 Sc at a mean 3.08 Å", "Voronoi_volume_A3": 18.9}, "guest_off_that_site_A": 0.44, "guest_to_neighbours_A": {"Al": [2.61, 2.64, 2.71], "Sc": [2.69, 2.75, 2.77]}, "guest_Voronoi_volume_A3": 18.9, "largest_move_of_the_host_A": 0.22, "guest_Bader_charge_e": -1.55, "segregation_energy_eV": -0.7}}, {"form": "in place of Al, 1.9 Å from the plane (the tightest site)", "such_places_per_nm2": 1.22, "r²SCAN": {"site_without_the_guest": {"neighbours": "8 Al at a mean 2.81 Å and 3 Sc at a mean 2.88 Å", "Voronoi_volume_A3": 16.6}, "guest_to_neighbours_A": {"Al": [2.66, 2.67, 2.74, 2.75, 2.89, 2.9, 3.3, 3.3], "Sc": [2.76, 2.77, 2.82]}, "guest_Voronoi_volume_A3": 16.9, "largest_move_of_the_host_A": 0.23, "guest_Bader_charge_e": -1.62, "segregation_energy_eV": -0.53}}], "lowest_form": {"segregation_energy_eV": {"r²SCAN": -1.53, "PBEsol": -1.39, "RPBE": -1.26}, "agreement": "The methods agree on the sign. In r²SCAN, PBEsol and RPBE the boundary binds the guest. They span 0.27 eV, or 18% of the largest."}, "cohesion": {"method": "The cell is parted at the weakest cut that was found for the clean boundary (others may be as weak) by 13 Å of vacuum, with a dipole correction, and relaxed. The change in the work of separation is the guest's energy on the faces less that in its lowest form at the boundary (Rice and Wang's measure), so a positive one strengthens it and a negative one embrittles it. This is ideal brittle parting, with no plasticity, and it matters only as far as the guest gathers there. r²SCAN relaxed 7 of the potential's forms on the faces.", "lab_check": "Too few measurements could be compared to pass or fail our changes to cohesion in conducting compounds. r²SCAN had the right sign for 0 of 2 guests that mechanical tests find to strengthen NiAl's boundaries, or for 2 of 2 with the guest left where the cut finds it. No other compound was checked.", "doubts": ["Some of these results are doubtful; see the notes after them."], "with_the_guest_in_its_lowest_form_on_or_just_under_either_face": {"form": "0.7 Å beyond the outermost plane of a face that ends in Al, with one Al site left empty 3.7 Å away", "r²SCAN": {"site_without_the_guest": {"neighbours": "5 Al at a mean 2.69 Å and 1 Sc at a mean 2.87 Å"}, "guest_off_that_site_A": 3.67, "guest_to_neighbours_A": {"Al": [2.33], "Sc": [2.42, 2.53]}, "largest_move_of_the_host_A": 0.27, "change_in_work_function_eV": 0.13, "segregation_energy_eV": -3.4}, "change_in_work_of_separation_eV_per_guest": {"r²SCAN": -1.88, "PBEsol": -1.55, "RPBE": -1.8}, "at_this_coverage": {"r²SCAN": {"J_m2": -0.18, "percent_of_the_clean_work": -7.7}}, "agreement": "The methods agree on the sign. In r²SCAN, PBEsol and RPBE it lowers the work of separation of the boundary. They span 0.33 eV, or 18% of the largest."}, "with_the_guest_left_where_that_cut_finds_it": {"form": "0.6 Å beyond the outermost plane of a face that ends in Al and Sc, with one Al site left empty on the other face", "r²SCAN": {"site_without_the_guest": {"neighbours": "5 Al at a mean 2.69 Å and 1 Sc at a mean 2.87 Å"}, "guest_to_neighbours_A": {"Al": [2.21], "Sc": [2.55, 2.72]}, "largest_move_of_the_host_A": 0.26, "change_in_work_function_eV": 0.13, "segregation_energy_eV": -2.91}, "change_in_work_of_separation_eV_per_guest": {"r²SCAN": -1.38, "PBEsol": -1.12, "RPBE": -1.33}, "at_this_coverage": {"r²SCAN": {"J_m2": -0.14, "percent_of_the_clean_work": -5.6}}, "agreement": "The methods agree on the sign. In r²SCAN, PBEsol and RPBE it lowers the work of this parting, which isn't the easiest. They span 0.26 eV, or 19% of the largest."}, "notes_on_the_results": {"doubts": ["In r²SCAN, on the faces, the cell without the guest is magnetic, which may be an artefact."]}}, "structure": {"about": "The lowest form at the boundary, relaxed in r²SCAN, in Å, from the guest outwards. The boundary is normal to z.", "cell": [[11.559, 7.078, 0.0], [-11.559, 7.078, 0.0], [0.0, 0.0, 25.61]], "atoms": "S 0.00 0.00 0.00; Sc 1.47 2.10 -0.43; Sc -1.30 -0.35 -2.25; Sc 1.43 -0.18 2.19; Sc -1.47 2.16 0.43; Al -1.47 -0.13 2.29; Al 1.57 -0.31 -2.33; Al 0.10 -2.67 1.37; Al -3.06 -0.17 -0.09; Al -0.07 -2.82 -1.40; Al 3.15 -0.29 -0.05; Al 0.06 2.03 -3.01; Al 0.03 2.20 3.01; Al -2.88 -2.50 1.39; Al 2.86 -2.59 1.35; Al -2.85 -2.73 -1.34; Al 3.07 -2.70 -1.35; Al -2.83 1.98 -2.79; Al -0.07 4.33 -1.37; Al 0.09 4.44 1.35; Al 2.89 2.19 2.94; Al 3.01 2.04 -2.94; Al -2.87 2.23 3.02; Al 0.05 -0.19 4.74; Al 0.06 -0.40 -4.76; Sc -1.39 -2.52 3.87; Al 1.48 -2.53 3.87; Sc -4.32 -0.13 2.33; Al -4.30 2.33 0.42; Al -4.29 -0.41 -2.38; Al -1.41 -2.75 -3.86; Sc 1.50 -2.74 -3.84; Al 4.39 -0.13 2.30; Sc 4.44 2.21 0.40; Sc 4.41 -0.38 -2.44; Sc -1.47 -4.86 0.39; Sc 1.50 -4.90 -0.34; Al -2.85 4.31 -1.34; Al 2.86 4.46 1.35; Al 3.04 4.36 -1.36; Al -2.81 -0.42 -4.73; Al 2.91 -0.18 4.72; Al -2.85 -0.17 4.77; Al -2.88 4.56 1.40; Al 2.93 -0.40 -4.80; Al 0.06 -4.89 2.95; Al -5.72 -0.19 -0.11; Al 0.01 -5.06 -2.91; Al 5.91 -0.17 -0.12; Al -1.40 4.29 -3.90; Sc 1.50 4.34 -3.88; Sc -1.40 1.96 -5.53; Al 1.50 1.97 -5.54; Al -1.40 2.18 5.52; Sc 1.49 2.17 5.52; Al 1.48 4.51 3.88; Sc -1.40 4.55 3.89; Al -4.30 -2.53 3.89; Sc 4.36 -2.53 3.89; Al -2.85 -4.84 3.00; Al 2.89 -4.86 2.94; Al -5.70 -2.52 1.39; Al -2.84 -5.06 -2.76; Sc -4.28 -2.78 -3.93; Al -5.72 -2.75 -1.36; Al 4.41 -2.78 -3.89; Al 5.86 -2.50 1.40; Al 2.99 -5.04 -2.90; Al 5.86 -2.74 -1.35; Al -5.70 2.00 -2.76; Al 0.01 6.78 -0.05; Al 5.87 2.01 -2.80; Al -5.75 2.24 3.01; Al 0.04 -2.53 6.39; Al 5.82 2.23 3.01; Al 0.06 -2.75 -6.39; Sc -4.27 4.29 -3.92; Al -4.28 1.94 -5.51; Al 4.40 4.30 -3.90; Sc 4.40 1.96 -5.52; Sc -4.30 2.20 5.54; Al 4.36 2.18 5.52; Al -1.38 -0.40 -7.26; Al 1.48 -0.19 7.27; Al -2.84 -2.52 6.39; Sc -1.41 -0.18 7.30; Sc 1.49 -0.39 -7.29; Al 2.92 -2.53 6.39; Sc -7.12 2.22 0.40; Al -5.75 -0.18 4.77; Al -5.73 -0.43 -4.79; Al -1.39 -4.90 5.51; Al -2.82 -2.77 -6.39; Al 5.82 -0.18 4.76; Sc 1.49 -4.90 5.51; Al -7.18 -0.14 2.28; Al 2.94 -2.76 -6.39; Al 5.83 -0.44 -4.81; Sc -7.20 -0.39 -2.43; Sc 7.28 -0.13 2.31; Sc -1.40 -5.12 -5.50; Al 7.27 2.32 0.39; Al 1.50 -5.11 -5.51; Al 7.29 -0.41 -2.39; Al 0.06 4.32 -6.41; Al 0.05 4.55 6.41; Al 0.06 6.67 -4.80; Al -2.83 4.30 -6.41; Al 2.94 4.32 -6.41; Al 0.05 1.97 -8.05; Al 0.05 2.19 8.01; Al -2.85 4.56 6.40; Al 0.04 6.89 4.76; Al 2.92 4.54 6.40; Sc -4.28 -0.41 -7.26; Al -4.30 -0.16 7.29; Sc 4.37 -0.17 7.29; Al 4.38 -0.40 -7.29; Sc -7.20 -2.54 3.88; Al -8.59 -0.28 -0.05; Al 7.26 -2.53 3.89; Al 8.67 -0.20 -0.12; Al -2.84 1.96 -8.05; Al -2.85 2.21 8.01; Al 2.95 1.97 -8.06; Al 2.92 2.19 8.01; Al -5.75 -2.52 6.39; Al 5.81 -2.52 6.39; Al -5.73 -2.77 -6.41; Al 5.83 -2.78 -6.41; Sc -7.17 1.95 -5.50; Al -7.20 2.18 5.52; Al 7.28 1.94 -5.51; Al -1.42 -2.52 8.92; Al 0.05 -4.89 8.01; Sc 7.26 2.20 5.53; Sc 1.49 -2.55 8.93; Sc -1.39 -2.76 -8.90; Al 1.49 -2.74 -8.92; Al 0.05 -5.10 -8.04; Al -2.84 -4.86 8.00; Al 2.92 -4.89 8.01; Al -8.64 -0.20 4.76; Al 0.07 -0.43 -9.86; Al -8.63 -0.41 -4.80; Al -0.01 -0.26 9.91; Al 8.71 -0.18 4.76; Al -2.84 -5.11 -8.04; Al 2.94 -5.11 -8.05; Al 8.73 -0.44 -4.80; Sc -1.39 4.32 -8.92; Al 1.49 4.34 -8.92; Al -5.73 1.96 -8.04; Al -5.75 2.22 8.01; Al -1.42 4.56 8.92; Al 5.83 1.96 -8.04; Sc 1.49 4.53 8.94; Al 5.82 2.21 8.00; Sc -4.29 -2.52 8.87; Al -2.84 -0.45 -9.79; Al -7.18 -0.39 -7.28; Sc -7.18 -0.18 7.30; Al 4.39 -2.52 8.92; Al -4.28 -2.76 -8.91; Al 7.26 -0.15 7.29; Al 2.92 -0.43 -9.86; Sc 7.28 -0.41 -7.28; Sc 4.38 -2.76 -8.91; Sc -10.07 -0.21 2.31; Al -10.07 -0.31 -2.32; Al 2.98 -0.26 9.91; Al 10.15 -0.14 2.28; Al -2.87 -0.23 10.02; Sc 10.17 -0.40 -2.43; Sc -1.39 2.16 10.38; Sc 1.49 1.97 -10.49; Al 1.49 2.09 10.48; Al -4.29 4.31 -8.92; Al -1.41 1.92 -10.53; Sc 4.38 4.32 -8.91; Al -5.73 -0.45 -9.80; Al 5.83 -0.45 -9.80; Sc 4.37 2.16 10.38; Al -4.29 2.19 10.43; Sc -4.29 1.91 -10.49; Al -5.71 -0.23 10.02; Al 4.39 1.92 -10.53; Sc -1.39 -4.92 10.38; Al 5.85 -0.23 10.02; Al 1.49 -4.99 10.48; Al -7.17 -2.52 8.92; Sc 7.26 -2.51 8.87; Al -0.07 -2.60 11.45; Al 0.10 -2.70 -11.45; Sc 1.49 -5.11 -10.49; Al -1.41 -5.15 -10.52; Al 0.07 6.65 -9.86; Al -0.01 6.82 9.91; Al -2.86 -2.55 11.45; Al -2.88 -2.78 -11.41; Al 2.88 -2.70 -11.45; Al 3.05 -2.60 11.45; Al 0.10 4.38 -11.45; Al -0.07 4.48 11.45; Al -10.07 -0.18 7.28; Sc -10.06 -0.39 -7.30; Sc 10.15 -0.17 7.30; Sc -1.47 -0.44 -12.41; Al 10.17 -0.39 -7.29; Al -2.88 4.30 -11.41; Sc 1.49 -0.40 12.46; Al 2.88 4.38 -11.45; Al -2.86 4.53 11.45; Al 3.05 4.48 11.45; Sc -7.19 2.16 10.38; Al -7.16 1.92 -10.53; Al 7.27 2.19 10.43; Sc 7.27 1.92 -10.49; Al 0.00 2.05 12.75; Al -5.72 -2.55 11.45; Al -5.70 -2.78 -11.41; Al 5.84 -2.55 11.45; Al -8.58 -0.26 9.91; Al -8.64 -0.43 -9.86; Al 8.72 -0.45 -9.80; Al 5.86 -2.78 -11.41; Al -4.29 -0.53 -12.41; Al -2.90 1.97 12.69; Sc 4.45 -0.44 -12.41; Al 2.97 2.05 12.75; Al 8.68 -0.23 10.02; Al 0.00 -5.03 12.75; Al -2.90 -5.11 12.69; Al 2.97 -5.03 12.75; Al -5.68 1.97 12.69; Al 5.88 1.97 12.69; Sc -7.11 -0.44 -12.41; Al 7.27 -0.53 -12.41; Sc 10.09 -0.44 -12.41; Sc -10.07 -0.40 12.46"}, "run_times": ["relaxations with the learned potential PET-MAD, which propose the guest's sites, 3 runs (108 to 240 atoms): 130 to 832 s each on 16 vCPUs (AMD EPYC).", "r²SCAN relaxation, 12 runs (108 to 240 atoms): 29 to 300 s each on 8 vCPUs (AMD EPYC, Intel Xeon).", "r²SCAN single point, with a search for lower electronic states, in the DFT code, 2 runs (108 atoms): 216 to 276 s each on 8 vCPUs (AMD EPYC).", "PBEsol stresses of the perfect crystal, for its lattice, in the DFT code (4 atoms): 5 s on 16 vCPUs (AMD EPYC).", "PBEsol single point, with a search for lower electronic states, in the DFT code, 2 runs (108 atoms): 77 to 84 s each on 8 vCPUs (AMD EPYC).", "RPBE stresses of the perfect crystal, for its lattice, in the DFT code (4 atoms): 5 s on 16 vCPUs (AMD EPYC).", "RPBE single point, with a search for lower electronic states, in the DFT code, 2 runs (108 atoms): 84 to 97 s each on 8 vCPUs (AMD EPYC).", "r²SCAN single point, with a search for lower electronic states, in the DFT code, 3 runs (240 atoms): 43 to 84 s each on one H100.", "r²SCAN single point, with a search for lower electronic states, in the DFT code, 8 runs (240 atoms): 37 to 100 s each on one H200.", "PBEsol single point, with a search for lower electronic states, in the DFT code (240 atoms): 22 s on one H200.", "PBEsol single point, with a search for lower electronic states, in the DFT code, 4 runs (240 atoms): 26 to 39 s each on one H100.", "RPBE single point, with a search for lower electronic states, in the DFT code, 2 runs (240 atoms): 23 to 36 s each on one H200.", "RPBE single point, with a search for lower electronic states, in the DFT code, 3 runs (240 atoms): 26 to 58 s each on one H100.", "r²SCAN relaxation, in which at least one calculation stopped for want of memory, 10 runs: 457 to 3,099 s each on 8 vCPUs (AMD EPYC, Intel Xeon).", "r²SCAN relaxation, 6 runs (240 atoms): 18 to 34 s each on one H200.", "r²SCAN relaxation (240 atoms): 647 s on 16 vCPUs (AMD EPYC).", "r²SCAN relaxation, 5 runs (240 atoms): 18 to 44 s each on one H100."]}